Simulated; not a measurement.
{"formula": "TaMo4S10", "space_group": "P1", "property": "one free layer's structure and bands, and the energy to peel it off the crystal", "method": {"name": "r²SCAN+rVV10", "program": "dft", "known_error": "In our tests its exfoliation energies lay within the wide scatter of measurements for three crystals and 35% under the one measurement for a fourth, and of gapless layers only graphene has been compared, whose work function it put 0.3 eV too low."}, "notes": ["The layer's values leave out spin–orbit coupling.", "The shortest contact between the crystal's layers is S–S.", "The layer was relaxed with about 14 Å of vacuum between its images, keeping its symmetry, and wasn't tested for distortions or unstable vibrations. Its cell is converged to about 0.3% by its stress, with any steps made between relaxations in fixed cells.", "The space group and the ground state are the bulk crystal's, as are the sizes of the errors in the later notes, though their warnings about the method hold for the layer too."], "values": {"exfoliation_energy_meV_per_Å2": 26.1, "exfoliation_energy_meV_per_atom": 78, "layer_band_gap_eV": 0.0, "layer_states_at_fermi_level_per_eV_per_atom": 0.3, "layer_work_function_eV": 6.06, "layer_magnetic_order": "none", "layer_thickness_between_outermost_nuclei_Å": 3.1, "layer_strain_when_freed_percent": 0.0, "layer_spacing_in_the_crystal_Å": 6.05, "shortest_contact_between_layers_Å": 3.48}, "structure": {"free_layer": {"layer_group_in_its_standard_setting": "cm2m", "cell": {"a": 5.572, "b": 8.512, "gamma": 109.11}, "columns": ["element", "x", "y", "height_Å"], "atoms": [["Ta", 0.9988, 0.0, 0.0], ["Mo", 0.2058, 0.4033, 0.0], ["Mo", 0.3999, 0.7974, 0.0], ["Mo", 0.6025, 0.2026, 0.0], ["Mo", 0.8025, 0.5967, 0.0], ["S", 0.6615, 0.0, -1.548], ["S", 0.0682, 0.796, -1.544], ["S", 0.2722, 0.204, -1.544], ["S", 0.4716, 0.6006, -1.537], ["S", 0.871, 0.3994, -1.537], ["S", 0.4716, 0.6006, 1.537], ["S", 0.871, 0.3994, 1.537], ["S", 0.0682, 0.796, 1.544], ["S", 0.2722, 0.204, 1.544], ["S", 0.6615, 0.0, 1.548]], "relaxed_in": "r²SCAN+rVV10"}, "bulk_crystal": {"cell": {"a": 5.572, "b": 6.331, "c": 8.512, "alpha": 73.29, "beta": 70.9, "gamma": 81.59}, "sites": [["Ta", "1a", 0, 0, 0], ["Mo", "1a", 0.205, 0.9998, 0.5972], ["Mo", "1a", 0.4001, 0, 0.2022], ["Mo", "1a", 0.602, 0.9999, 0.7978], ["Mo", "1a", 0.8022, 0.9999, 0.4028], ["S", "1a", 0.0513, 0.2552, 0.1527], ["S", "1a", 0.0853, 0.7444, 0.2548], ["S", "1a", 0.2549, 0.2552, 0.7453], ["S", "1a", 0.2887, 0.7444, 0.8472], ["S", "1a", 0.454, 0.2531, 0.3489], ["S", "1a", 0.4879, 0.7464, 0.4499], ["S", "1a", 0.6456, 0.255, 0.949], ["S", "1a", 0.6792, 0.7444, 0.051], ["S", "1a", 0.8534, 0.253, 0.5501], ["S", "1a", 0.887, 0.7463, 0.6513]], "relaxed_in": "r²SCAN+rVV10", "starting_structure": "a calculated one from the Materials Project"}}, "ground_state": {"method": "r²SCAN+rVV10", "program": "dft", "energy_above_hull_meV_per_atom": 1, "magnetic_order": "none"}, "notes_on_the_results": {"notes": ["The remaining notes are on the crystal's structure and ground state.", "The ground state's Fermi level lies about 0.9 eV below a gap of about 0.7 eV, with 1 hole between them for every 15 atoms."]}, "run_times": {"this_property": ["r²SCAN+rVV10 single point, 10 runs (15 atoms): from 21 s (100 k-points, cell with vacuum) to 93 s (1,100 k-points) on 16 vCPUs (AMD EPYC), summing to 11 min.", "r²SCAN+rVV10 relaxation in a fixed cell, 3 runs (15 atoms, 100 k-points, cell with vacuum): from 27 s (4 steps) to 30 s (6 steps) on 16 vCPUs (AMD EPYC), summing to 85 s.", "r²SCAN+rVV10 single point with band energies (15 atoms, 100 k-points, bands at 82 k-points, cell with vacuum): 45 s on 16 vCPUs (AMD EPYC).", "Together these used 3.5 vCPU-hours."]}}